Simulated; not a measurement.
{"formula": "GdCrON", "space_group": "Pca2_1", "property": "band gap", "method": {"name": "HSE06, without phonons or spin–orbit coupling", "program": "dft", "known_error": "In our tests on 44 magnetic insulators of 3d metals, HSE06 missed the measured gap, mostly an edge of absorption, by 0.7 eV on average, and was usually too wide."}, "notes": ["HSE06 with spin–orbit coupling isn't set up here for magnets.", "Coordinates of k are in the reciprocal axes of the conventional cell.", "The remaining notes are on the crystal's structure and ground state.", "r²SCAN can choose the wrong magnetic order, or give one to a crystal that really has none."], "structure": {"cell": {"a": 6.259, "b": 6.461, "c": 5.313}, "sites": [["Gd", "4a", 0.0853, 0.2013, 0], ["Cr", "4a", 0.128, 0.6387, -0.0014], ["O", "4a", 0.0669, 0.116, 0.5848], ["N", "4a", 0.1249, 0.4961, 0.3279]], "relaxed_in": "r²SCAN", "starting_structure": "a calculated one from the Open Quantum Materials Database"}, "values": {"band_gap_eV": 1.6, "gap_type": "indirect", "valence_top_at": "zone-boundary point k = (0.5, 0, 0.5)", "conduction_bottom_at": "zone-boundary point k = (0.5, 0.5, 0)", "least_direct_gap_eV": 1.78, "least_direct_gap_at": "zone-boundary point k = (0.5, 0.5, 0)", "band_gap_with_spin_orbit_eV": null}, "ground_state": {"method": "r²SCAN", "program": "dft", "energy_above_hull_meV_per_atom": 364, "band_gap_eV": 0.89, "magnetic_order": "antiferromagnetic"}, "run_times": {"this_property": ["HSE06 single point with band energies (16 atoms, 36 k-points, bands at 9 k-points, spin-polarised): 1.8 min on 16 vCPUs (Intel Xeon)."]}}